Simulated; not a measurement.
{"material": "amorphous SiO₂/largely crystalline HfO₂ with an oxide layer of Ba", "family": "dipole layers between amorphous silica and largely crystalline hafnia", "design": {"dopant": "Ba", "codopant": null, "share": 50}, "added_cations_1e14_per_cm2": {"Ba": 7.26}, "method": "Learned potentials made this structure. NEP89 quenched the two films, and PET-MAD relaxed them, and then, with every mass set to 25 u, melted the middle of the stack at 5000 K, held it at 3200 K for 4.5 ps, cooled it to 1400 K in 9 ps and then to 100 K, and relaxed it. r²SCAN at 500 eV (PAW, Γ point, dipole correction) then relaxed it for up to 12 steps, towards 0.12 eV/Å. Atoms tagged 0 stayed where the potentials put them, and those tagged 2 moved as one body. The undoped stacks' and crystalline oxides' values were calculated beforehand in the DFT code, with the same PAW files. A threshold shift is the vacuum step of a blank, which is the same stack with a layer of HfO₂, less this stack's.", "check_against_measurements": "This method missed its check: for six elements, differences between mean shifts were 0.32 V off, where 0.25 was allowed and predicting no change gives 0.44. That supports a large change's direction, and not its size. The other quantities are unchecked. No measured shift was compared for Ba.", "limits": "There is no silicon channel, gate metal or fixed charge, and the layer was put at the interface by hand. The potentials have no explicit long-range electrostatics. PET-MAD's energies favour large dipoles more than r²SCAN's do, so it probably exaggerates differences between layers. The slab's free faces can set its gap. The melt's height is fixed by an assumed volume for each oxide, which the added thickness mostly repeats.", "note": "This is one small glass. Its step scatters from glass to glass by 0.6 to 1.2 V, depending on the layer, so only the mean of many is a prediction. A state's shares are as the DFT code divides it among the atoms, and another division would give other shares.", "zero_of_the_shifts": "The blank only adds HfO₂ to HfO₂, which should shift nothing, yet its vacuum step lies 0.26 ± 0.05 V from that of the stack with no layer, for an unknown cause. So the zero of these shifts is unsure by about that much, and those from the blank were mostly more negative than the measured ones.", "threshold_shift_of_all_cells_V": {"mean": -1.329, "standard_error": 0.079, "cells": 126, "mean_from_the_stack_with_no_layer": -1.066}, "r2SCAN": {"vacuum_step_hafnia_less_silica_eV": 1.411, "slab_gap_eV": 2.671, "highest_filled_state_shares": {"Si": 0.0, "O": 0.95, "Hf": 0.03, "Ba": 0.01}, "lowest_empty_state_shares": {"Si": 0.24, "O": 0.72, "Hf": 0.0, "Ba": 0.04}, "threshold_shift_V": -2.891, "largest_force_left_eV_per_angstrom": 0.049, "dopants": {"Ba": {"effective_coordination_number": 4.77, "oxygen_bond_angstrom": 2.635, "share_of_its_oxygens_on_Si": 0.53, "share_of_its_oxygens_on_Hf": 0.47}}, "Si_O_Si_bridges": 45, "oxygens_on_one_Si": 7, "O_O_bonds": 0}, "structure_from_the_learned_potentials": {"cell_angstrom": [10.5, 10.5, 30.0], "elements": "Si O Si O O O O O O Si O O Si O O O Si O O O Si O O O Si O O O O O Si O Si Si Si Si Si Si O O O O O Si Si O O O Si O O Si O Si Si O O Si O Si O O O O Si O O O O O Si O O Hf O O O O O O O O Hf Hf O Hf O O Hf O O O O O O O O O Hf Hf Hf Hf Hf Hf Hf O Hf O O O O O Hf Hf Hf Hf O O O Hf O O O Hf O O O Hf O O O O O Hf Hf O O O O Hf O Hf O O Ba Ba Ba Ba O O Ba O Ba O Ba O O O Ba O", "tags": "0010100110000100011111110000010100001110001101101101011001100100011011102112212211121121212121122212121112211112112122112222112222121221121212211111111111111111", "positions_angstrom": [[4.132, 8.754, 6.106], [2.688, 8.373, 5.405], [0.934, 9.686, 11.615], [7.721, 10.191, 6.468], [9.828, 9.41, 11.393], [3.812, 10.216, 6.714], [1.936, 1.716, 6.225], [4.432, 4.127, 10.866], [1.619, 8.25, 11.702], [5.612, 3.394, 6.818], [0.353, 2.418, 8.315], [10.269, 0.332, 6.821], [8.254, 7.881, 8.642], [9.551, 2.777, 10.514], [8.756, 3.938, 8.077], [3.432, 5.638, 8.525], [9.342, 2.672, 8.908], [1.764, 2.623, 10.601], [2.31, 6.167, 12.425], [6.142, 2.213, 10.76], [3.221, 7.511, 11.952], [6.64, 4.897, 10.535], [6.064, 4.669, 13.12], [1.264, 6.255, 9.962], [0.407, 1.832, 6.776], [3.043, 1.366, 8.494], [9.001, 9.326, 8.625], [4.945, 4.82, 6.395], [0.233, 7.231, 5.726], [1.466, 0.068, 10.345], [9.237, 6.753, 6.165], [3.433, 7.704, 10.215], [8.638, 3.799, 6.45], [2.546, 6.866, 9.15], [3.883, 5.871, 6.97], [1.753, 7.31, 6.252], [0.892, 6.152, 11.538], [5.616, 3.377, 14.116], [3.818, 1.0, 10.94], [9.83, 2.774, 5.949], [2.514, 5.866, 6.074], [5.71, 3.415, 8.423], [0.475, 4.594, 11.823], [0.74, 1.201, 14.028], [7.04, 8.724, 6.249], [4.632, 3.984, 15.212], [1.164, 10.401, 13.059], [8.46, 1.379, 8.43], [5.75, 3.606, 10.001], [0.255, 2.282, 12.814], [4.424, 7.41, 6.995], [8.936, 8.029, 11.63], [5.634, 8.903, 5.444], [5.449, 5.16, 11.697], [0.433, 3.061, 11.403], [9.16, 6.843, 7.788], [8.917, 5.226, 5.737], [2.505, 1.291, 10.038], [8.12, 7.577, 10.212], [3.354, 1.25, 6.926], [6.888, 8.104, 7.77], [9.976, 6.84, 12.005], [7.098, 3.296, 6.153], [4.581, 2.198, 6.414], [8.854, 0.055, 7.58], [9.903, 0.848, 14.822], [5.864, 0.242, 12.38], [1.863, 7.658, 7.872], [4.844, 6.615, 11.9], [3.852, 8.581, 12.943], [5.07, 1.506, 11.858], [8.114, 7.74, 5.502], [9.141, 1.568, 24.541], [6.67, 8.606, 18.454], [8.281, 5.127, 20.861], [6.332, 1.566, 24.591], [9.142, 5.07, 24.539], [10.453, 8.798, 20.239], [1.402, 3.317, 22.78], [3.898, 8.566, 24.542], [4.994, 9.567, 18.928], [10.393, 1.554, 21.038], [1.533, 8.344, 19.036], [10.436, 10.315, 24.168], [0.281, 4.956, 16.744], [4.084, 3.366, 20.381], [3.892, 1.573, 24.537], [7.993, 6.913, 18.884], [7.77, 1.568, 23.068], [4.945, 1.65, 19.86], [3.934, 6.816, 22.582], [2.859, 4.661, 16.952], [9.148, 8.569, 24.542], [5.346, 6.914, 18.988], [2.735, 5.039, 20.901], [3.89, 5.07, 24.543], [6.331, 5.066, 24.592], [3.927, 3.324, 22.582], [6.715, 5.113, 19.056], [5.186, 6.817, 24.168], [4.399, 5.896, 17.258], [2.521, 5.068, 23.066], [9.004, 3.17, 20.461], [9.232, 7.049, 20.468], [3.999, 6.565, 20.486], [6.652, 3.317, 22.779], [10.439, 6.817, 24.164], [0.12, 3.526, 19.323], [7.969, 8.598, 20.961], [7.878, 1.541, 20.956], [1.042, 8.457, 17.172], [9.178, 3.316, 22.585], [1.374, 4.886, 18.355], [1.181, 1.67, 19.575], [7.769, 5.068, 23.068], [3.939, 10.466, 20.317], [9.181, 10.316, 22.584], [1.083, 5.068, 24.589], [6.842, 2.486, 14.62], [9.094, 10.438, 20.342], [1.082, 1.566, 24.595], [6.339, 8.569, 24.594], [6.656, 10.316, 22.776], [5.182, 3.318, 24.166], [2.821, 6.624, 18.714], [7.798, 3.44, 18.843], [6.657, 6.818, 22.781], [5.189, 10.316, 24.166], [1.406, 10.318, 22.78], [3.932, 10.314, 22.585], [2.992, 8.434, 20.809], [9.182, 6.819, 22.582], [2.547, 3.082, 18.923], [2.525, 8.568, 23.068], [2.518, 1.568, 23.069], [2.699, 1.606, 21.026], [5.418, 5.028, 20.801], [1.408, 6.819, 22.774], [0.292, 6.5, 19.246], [10.432, 3.316, 24.168], [10.166, 0.723, 18.673], [7.774, 8.568, 23.069], [1.089, 8.566, 24.591], [6.984, 8.582, 16.559], [2.627, 9.18, 15.308], [5.718, 8.918, 10.776], [6.118, 7.293, 14.53], [2.03, 4.381, 14.68], [4.002, 7.178, 15.836], [7.845, 10.152, 18.783], [9.41, 7.036, 16.72], [4.658, 2.494, 13.059], [8.185, 0.982, 12.935], [2.316, 10.396, 19.069], [4.206, 2.265, 17.107], [7.771, 8.365, 12.637], [1.991, 1.678, 14.881], [6.41, 5.586, 17.038], [8.467, 1.51, 17.011], [4.904, 4.173, 18.598]]}, "structure_after_r2SCAN": {"cell_angstrom": [10.5, 10.5, 30.0], "elements": "Si O Si O O O O O O Si O O Si O O O Si O O O Si O O O Si O O O O O Si O Si Si Si Si Si Si O O O O O Si Si O O O Si O O Si O Si Si O O Si O Si O O O O Si O O O O O Si O O Hf O O O O O O O O Hf Hf O Hf O O Hf O O O O O O O O O Hf Hf Hf Hf Hf Hf Hf O Hf O O O O O Hf Hf Hf Hf O O O Hf O O O Hf O O O Hf O O O O O Hf Hf O O O O Hf O Hf O O Ba Ba Ba Ba O O Ba O Ba O Ba O O O Ba O", "tags": "0010100110000100011111110000010100001110001101101101011001100100011011102112212211121121212121122212121112211112112122112222112222121221121212211111111111111111", "positions_angstrom": [[4.132, 8.754, 6.106], [2.688, 8.373, 5.405], [0.91, 9.704, 11.591], [7.721, 10.191, 6.468], [9.805, 9.42, 11.363], [3.812, 10.216, 6.714], [1.936, 1.716, 6.225], [4.383, 4.17, 10.811], [1.586, 8.263, 11.639], [5.612, 3.394, 6.818], [0.353, 2.418, 8.315], [10.269, 0.332, 6.821], [8.254, 7.881, 8.642], [9.553, 2.795, 10.502], [8.756, 3.938, 8.077], [3.432, 5.638, 8.525], [9.342, 2.672, 8.908], [1.764, 2.634, 10.573], [2.304, 6.211, 12.381], [6.105, 2.243, 10.743], [3.196, 7.567, 11.92], [6.591, 4.942, 10.5], [6.012, 4.652, 13.048], [1.252, 6.252, 9.923], [0.407, 1.832, 6.776], [3.043, 1.366, 8.494], [9.001, 9.326, 8.625], [4.945, 4.82, 6.395], [0.233, 7.231, 5.726], [1.431, 0.082, 10.31], [9.237, 6.753, 6.165], [3.43, 7.726, 10.177], [8.638, 3.799, 6.45], [2.546, 6.866, 9.15], [3.883, 5.871, 6.97], [1.753, 7.31, 6.252], [0.888, 6.183, 11.508], [5.513, 3.39, 14.05], [3.812, 0.974, 10.908], [9.83, 2.774, 5.949], [2.514, 5.866, 6.074], [5.71, 3.415, 8.423], [0.482, 4.619, 11.779], [0.711, 1.21, 14.006], [7.04, 8.724, 6.249], [4.518, 4.009, 15.111], [1.156, 10.426, 13.017], [8.46, 1.379, 8.43], [5.717, 3.634, 9.998], [0.259, 2.31, 12.786], [4.424, 7.41, 6.995], [8.924, 8.04, 11.623], [5.634, 8.903, 5.444], [5.391, 5.195, 11.662], [0.444, 3.083, 11.389], [9.16, 6.843, 7.788], [8.917, 5.226, 5.737], [2.493, 1.287, 10.038], [8.128, 7.569, 10.2], [3.354, 1.25, 6.926], [6.888, 8.104, 7.77], [9.965, 6.848, 11.979], [7.098, 3.296, 6.153], [4.581, 2.198, 6.414], [8.854, 0.055, 7.58], [9.843, 0.864, 14.737], [5.874, 0.277, 12.366], [1.863, 7.658, 7.872], [4.799, 6.645, 11.89], [3.841, 8.7, 12.814], [5.042, 1.507, 11.838], [8.114, 7.74, 5.502], [8.923, 1.732, 24.302], [6.45, 8.778, 18.252], [8.062, 5.297, 20.603], [6.114, 1.73, 24.352], [8.924, 5.234, 24.3], [10.24, 8.958, 19.998], [1.184, 3.481, 22.54], [3.679, 8.73, 24.303], [4.742, 9.729, 18.656], [10.19, 1.72, 20.813], [1.359, 8.501, 18.858], [10.218, 10.479, 23.929], [0.141, 5.168, 16.527], [3.889, 3.519, 20.168], [3.674, 1.737, 24.298], [7.819, 7.095, 18.633], [7.551, 1.732, 22.829], [4.737, 1.794, 19.632], [3.715, 6.98, 22.343], [2.689, 4.746, 16.792], [8.93, 8.733, 24.302], [5.172, 7.07, 18.788], [2.528, 5.202, 20.644], [3.671, 5.234, 24.304], [6.113, 5.23, 24.353], [3.709, 3.488, 22.343], [6.558, 5.284, 18.855], [4.968, 6.981, 23.929], [4.21, 5.989, 17.101], [2.303, 5.232, 22.827], [8.808, 3.331, 20.236], [9.029, 7.221, 20.238], [3.814, 6.714, 20.28], [6.434, 3.481, 22.539], [10.221, 6.981, 23.924], [-0.08, 3.68, 19.076], [7.746, 8.754, 20.71], [7.674, 1.718, 20.707], [0.97, 8.596, 16.961], [8.96, 3.48, 22.345], [1.194, 5.039, 18.168], [0.969, 1.827, 19.349], [7.551, 5.232, 22.828], [3.718, 10.623, 20.102], [8.963, 10.48, 22.345], [0.864, 5.232, 24.35], [6.757, 2.507, 14.519], [8.879, 10.599, 20.122], [0.864, 1.73, 24.356], [6.12, 8.733, 24.354], [6.437, 10.48, 22.537], [4.963, 3.482, 23.927], [2.649, 6.77, 18.488], [7.625, 3.616, 18.597], [6.439, 6.982, 22.542], [4.971, 10.48, 23.927], [1.187, 10.482, 22.54], [3.714, 10.478, 22.346], [2.789, 8.597, 20.561], [8.964, 6.983, 22.342], [2.36, 3.232, 18.725], [2.306, 8.732, 22.829], [2.3, 1.732, 22.83], [2.494, 1.75, 20.787], [5.216, 5.184, 20.581], [1.19, 6.983, 22.535], [0.11, 6.673, 19.021], [10.214, 3.48, 23.929], [9.954, 0.864, 18.457], [7.556, 8.732, 22.83], [0.871, 8.73, 24.352], [6.733, 8.822, 16.353], [2.753, 9.334, 15.347], [5.726, 8.922, 10.845], [6.097, 7.214, 14.531], [1.888, 4.475, 14.592], [3.847, 7.147, 15.56], [7.602, 10.332, 18.58], [9.319, 7.274, 16.542], [4.558, 2.503, 12.991], [8.169, 1.076, 12.894], [2.12, 10.561, 18.827], [4.014, 2.294, 16.997], [7.754, 8.364, 12.619], [1.945, 1.7, 14.866], [6.236, 5.783, 16.812], [8.231, 1.643, 16.85], [4.756, 4.3, 18.378]]}, "run_times": ["melt and quench of 2 cells with the learned potential PET-MAD, 64 runs (160 atoms): 2,282 to 7,462 s each on 4 vCPUs (AMD EPYC, Intel Xeon).", "r²SCAN relaxation, 126 runs (160 atoms): 100 to 864 s each on 16 vCPUs (AMD EPYC, Intel Xeon).", "HSE06 single point, 4 runs (160 atoms): 441 to 710 s each on 16 vCPUs (AMD EPYC, Intel Xeon)."]}